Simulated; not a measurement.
{"formula": "Y3ZnC", "space_group": "Pnma", "property": "Bader charges", "method": {"name": "r²SCAN, with Bader's analysis of the density", "program": "our DFT code", "known_error": "In our tests on over 100 crystals, our DFT code's and VASP's mean charges of an element differed by 0.01 e in the median, and by about 0.3 e at most, in perchlorates, where our DFT code's match a calculation with all the electrons."}, "notes": ["A Bader charge is not an oxidation state: in a salt it's usually smaller, and in an alloy it also counts how the atoms share the space.", "Our own script averages the atoms' charges, and gives any maximum of the density on a bond between two like atoms of a non-metal or metalloid to those atoms.", "Electrons between the atoms, as in an electride, count as an atom's unless the density has a maximum there."], "structure": {"cell": {"a": 6.968, "b": 9.627, "c": 6.772}, "sites": [["Y", "4c", 0.0129, 0.25, 0.0878], ["Y", "8d", 0.225, 0.0427, 0.7215], ["Zn", "4c", 0.465, 0.25, 0.9844], ["C", "4a", 0, 0, 0]], "relaxed_in": "r²SCAN", "starting_structure": "a calculated one from the Alexandria database"}, "values": {"mean_charges_e": {"Y": 1.55, "Zn": -2.25, "C": -2.41}, "mean_basin_volumes_Å3": {"Y": 17.9, "Zn": 39.2, "C": 20.6}}, "ground_state": {"method": "r²SCAN", "program": "our DFT code", "energy_above_hull_meV_per_atom": 13, "magnetic_order": "none"}, "run_times": {"this_property": ["Our DFT code, r²SCAN single point with Bader charges (20 atoms, 200 k-points): 24 s on 16 vCPUs (AMD EPYC)."]}}